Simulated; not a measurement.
{"formula": "Sr3Au4", "space_group": "R-3", "property": "Mössbauer parameters", "of": {"nucleus": "197Au"}, "method": {"name": "r²SCAN", "program": "dft", "known_error": "Those of linear gold(I) were 11 to 38% too small, and those of square-planar gold(III) up to 1.9 mm/s off, most of all where the measured one is near zero."}, "notes": ["Spin–orbit coupling is left out, which can move the gradients at and beside Au. In our tests it moved some heavy elements' by next to nothing, and Bi's in Bi₂Se₃ by over half.", "The line was fitted to shifts from −1.47 to +2.45 mm/s, so one outside that range may be further off."], "caution": "The crystal's structure or ground state is in some doubt; see the notes after the results.", "structure": {"cell": {"a": 14.413, "c": 6.269}, "sites": [["Sr", "18f", 0.045, 0.2075, 0.2396], ["Au", "3a", 0, 0, 0], ["Au", "3b", 0, 0, 0.5], ["Au", "18f", 0.052, 0.4428, 0.391]], "relaxed_in": "r²SCAN", "starting_structure": "a guess, made by putting other elements into another crystal's structure, and relaxing or resizing it with learned potentials"}, "values": {"sites": {"Au1": {"isomer_shift_mm_per_s": null, "quadrupole_splitting_mm_per_s": -2.36, "Vzz_1e21_V_per_m2": -22.3, "asymmetry": 0, "Vzz_axis": "along c (towards a neighbouring Au)"}, "Au2": {"isomer_shift_mm_per_s": null, "quadrupole_splitting_mm_per_s": -2.11, "Vzz_1e21_V_per_m2": -19.9, "asymmetry": 0, "Vzz_axis": "along c (towards a neighbouring Au)"}, "Au3": {"isomer_shift_mm_per_s": null, "quadrupole_splitting_mm_per_s": 1.36, "Vzz_1e21_V_per_m2": 12.4, "asymmetry": 0.46, "Vzz_axis": "towards a neighbouring Sr"}}}, "ground_state": {"method": "r²SCAN", "program": "dft", "energy_above_hull_meV_per_atom": 21, "magnetic_order": "none"}, "notes_on_the_results": {"notes": ["The parameters are for atoms at rest. Velocities are for the γ ray of 77.3 keV. The splitting has the sign of eQVzz, for the ground level's tabulated quadrupole moment Q of +547 mb (Stone, IAEA, INDC(NDS)-0833, 2021). A site's number counts its element's sites in the structure's order.", "At Au1 the isomer shift comes out as +8.32 mm/s.", "At Au2 the isomer shift comes out as +7.62 mm/s.", "At Au3 the isomer shift comes out as +6.37 mm/s.", "By Löwdin's projections in the DFT code, Au1's d orbitals hold 9.70 electrons, and dxy + dx²−y² − (dxz + dyz)/2 − dz² is −0.01, with z along the axis of Vzz; Au2's d orbitals hold 9.72 electrons, and dxy + dx²−y² − (dxz + dyz)/2 − dz² is 0.00, with z along the axis of Vzz; Au3's d orbitals hold 9.73 electrons, and dxy + dx²−y² − (dxz + dyz)/2 − dz² is +0.01, with z along the axis of Vzz. These counts move charge from anions to cations, so they compare only between sites with like neighbours, and to about 0.03 electron. A positive imbalance makes Vzz more positive, but uneven p orbitals, which aren't counted, often outweigh it.", "The isomer shift is against a source in Pt, from the density at the nucleus by a straight line that is fitted to the measured shifts of 12 sites. It misses those by nearly a fifth of their range, so the shift isn't given as a value.", "The remaining notes are on the crystal's structure and ground state.", "The crystal lies 21 meV per atom above another structure of this formula, one built by analogy with a form of Sr₃Si₄, in space group Immm."]}, "run_times": {"this_property": ["r²SCAN single point with electric field gradients (14 atoms, 640 k-points): 58 s on 16 vCPUs (Intel Xeon).", "r²SCAN single point with electric field gradients on a coarser k-mesh as a check (14 atoms, 288 k-points): 59 s on 4 vCPUs (Intel Xeon).", "r²SCAN single point (14 atoms, 288 k-points): 21 s on 16 vCPUs (Intel Xeon).", "Together these used 25 vCPU-minutes."]}}